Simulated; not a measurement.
{"formula": "CdSe", "space_group": "F-43m", "property": "point defect", "of": {"defect": "Se on Cd's site"}, "method": {"name": "DD-RSH-CAM supercell at one k-point, with the atoms held where r²SCAN+rVV10 left them after a search in PBEsol, and corrected for its size", "program": "VASP 6.6.1, with our DFT code for the band gap and the permittivities, and pydefect 0.10.1 for the correction", "known_error": "This sort of defect wasn't checked systematically, but donors' levels deeper than 0.1 eV were 0.4 eV from measured ones on average, and anion vacancies' 0.2 eV."}, "notes": ["Charges from +4 to −2 were calculated, in a supercell of 54 atoms whose images lie 12.9 Å apart. There, at one mean-value k-point, away from Γ, VASP relaxed 24 defect structures with PBEsol, and then, with r²SCAN+rVV10, the best at each charge that the defect held. A relaxation stops, often at its first step in the second functional, once it is predicted to gain under 4 meV more in the first or 8 meV in the second, and that gain is counted. One that runs out of steps may have up to 50 meV left. The size correction (after Kumagai and Oba) uses a static permittivity of 9.9."], "caution": "Some of these results are doubtful; see the notes after them.", "structure": {"cell": {"a": 6.101}, "sites": [["Cd", "4a", 0, 0, 0], ["Se", "4c", 0.25, 0.25, 0.25]], "relaxed_in": "r²SCAN+rVV10", "starting_structure": "a calculated one from the Materials Project"}, "values": {"host_band_gap_eV": 2.02, "stable_charges": [2, 1, 0, -1], "transition_levels": [{"charges": "+2/+1", "above_valence_band_eV": 0.44, "below_conduction_band_eV": 1.58}, {"charges": "+1/0", "above_valence_band_eV": 0.83, "below_conduction_band_eV": 1.19}, {"charges": "0/-1", "above_valence_band_eV": 1.89, "below_conduction_band_eV": 0.12}]}, "ground_state": {"method": "r²SCAN+rVV10", "program": "our DFT code", "energy_above_hull_meV_per_atom": 0, "magnetic_order": "none"}, "notes_on_the_results": {"notes": ["VASP then ran DD-RSH-CAM on five of the defect's structures and on the perfect cell, with the atoms held. Those are the states that were stable in r²SCAN or might become so, and the hybrid hasn't tested any other charge. The valence-band top is the perfect cell's highest level, moved by r²SCAN's step from its k-point to the true top, and the gap of 2.0 eV is DD-RSH-CAM's by our DFT code. DD-RSH-CAM's share of exact exchange falls from 100% at short range to 15% at long range, which is the inverse of the crystal's electronic permittivity, and is half way between at 0.4 Å.", "As the Fermi level rises through the gap, the defect's charge goes from +2 to +1, then 0, then −1. (+2/+1) lies 0.44 eV above the valence-band top and 1.58 eV below the conduction-band bottom. (+1/0) lies 0.83 eV above the valence-band top and 1.19 eV below the conduction-band bottom. (0/−1) lies 1.89 eV above the valence-band top and 0.12 eV below the conduction-band bottom.", "Counting from the valence-band top, the study from r²SCAN+rVV10's energies, in HSE06's gap of 1.5 eV, has (+2/+1) at 0.12 eV; (+1/0) at 0.52 eV; (0/−1) at 1.41 eV; (−1/−2) at 1.51 eV. That puts (+2/+1) 1.40 eV, (+1/0) 1.00 eV, (0/−1) 0.12 eV and (−1/−2) 0.02 eV below HSE06's conduction-band bottom.", "At a charge of +2, it has 4 Se at 2.50 to 2.70 Å, where Cd had 4 Se at 2.64 Å. At a charge of +1, with one unpaired electron and 88% of the atoms' spin on two Se, it has 3 Se at 2.50 to 2.63 Å, where Cd had 4 Se at 2.64 Å, and lies 0.6 Å off the site. At a charge of 0, it has 3 Se at 2.52 to 2.62 Å, where Cd had 4 Se at 2.64 Å, and lies 0.9 Å off the site. At a charge of −1, with one unpaired electron and 72% of the atoms' spin on one Se, it has 3 Se at 2.58 to 3.11 Å, where Cd had 4 Se at 2.64 Å, and lies 1.3 Å off the site.", "Places off the site weren't searched at a charge of +4, and so small an ion may lie lower at one. Only the nearest neighbours are listed, so longer bonds may be left out.", "The remaining notes are on the crystal's structure and ground state.", "At its size, the gap in r²SCAN+rVV10 is typically 20 to 40% too narrow, by our tests, and can be under half the real one."]}, "run_times": {"this_property": ["Our DFT code, r²SCAN DFPT permittivity and Born charges with their ground state (2 atoms, 7×7×7 k-mesh, 10×10×10 k-mesh for the density and further k-points of its own for the field's response): 21 s on 4 vCPUs (Intel Xeon).", "Our DFT code, RPA@r²SCAN dielectric matrix at one q-point with its ground state (2 atoms, 2×2×2 k-mesh, 510 empty bands, 150 eV screening cutoff): 4 s on 4 vCPUs (AMD EPYC).", "Our DFT code, DD-RSH-CAM single point (2 atoms, 7×7×7 k-mesh): 9 s on 16 vCPUs (AMD EPYC).", "Our DFT code, DD-RSH-CAM's screened stand-in single point with band energies (2 atoms, 7×7×7 k-mesh, bands at 1 k-point): 12 s on 16 vCPUs (AMD EPYC).", "Our DFT code, r²SCAN single point, 2 runs (2 atoms): 3 s (6×6×6 k-mesh) and 4 s (9×9×9 k-mesh) on 4 vCPUs (Intel Xeon).", "Our DFT code, r²SCAN single point with band energies, 3 runs (2 atoms): from 3 s (6×6×6 k-mesh, bands at 2 k-points) to 4 s (7×7×7 k-mesh, bands at 4 k-points) on 4 vCPUs, summing to 11 s.", "Our DFT code, HSE06 single point with band energies (2 atoms, 7×7×7 k-mesh, bands at 1 k-point): 12 s on 16 vCPUs (AMD EPYC).", "Our DFT code, r²SCAN DFPT Γ-point phonons, permittivity and Born charges with their ground state (2 atoms, 7×7×7 k-mesh, 10×10×10 k-mesh for the density and further k-points of its own for the field's response): 19 s on 4 vCPUs (AMD EPYC).", "pydefect, finite-size charge corrections, 27 runs: 2 to 3 s each on 4 vCPUs, summing to 64 s.", "Its runs, timed or not, include those on the perfect crystal, and the semilocal search for the defect's structures."]}}